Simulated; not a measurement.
{"formula": "ZnS", "space_group": "P6_3mc", "property": "lattice thermal conductivity", "of": {"temperature_K": 300}, "method": {"name": "the phonons' Boltzmann equation with three-phonon, four-phonon and isotope scattering, and wave-like tunnelling between branches, on forces from r²SCAN", "program": "The DFT code, phono3py 4.13 and FourPhonon 1.3, with our own scripts for the force constants", "known_error": "In our test of r²SCAN near 300 K on 44 crystals that are bonded in three dimensions, it lay typically 13% above single crystals' measured values and 50% above polycrystals', and one in ten was off by a factor of 2."}, "notes": ["The conductivity is a mean over directions, for the perfect lattice as it is at 0 K, whether or not that survives to this temperature.", "The force constants were fitted to the forces in 90 randomly displaced supercells, with Born charges found by perturbation theory with r²SCAN.", "The strongest bonds set the cubic forces' share, which says little of a loosely held atom.", "The carriers' medians are weighted by the heat that each mode carries, and that of the free path needn't be the product of the other two. These medians follow whichever modes still carry the heat, so more scattering can raise them.", "Branches are counted from the lowest at each wavevector.", "The phonons' mesh has 675 wavevectors, and a listed mode's share of the heat is that of all its equivalent wavevectors together. The modes nearest Γ also stand for the longer waves that the mesh misses, so their shares, and those of the lowest frequencies, depend on the mesh. The four-phonon rates are sampled at random, so the lifetime and share of a mode that is scattered mostly that way can be far off.", "Tunnelling between branches is in the conductivity, and is left out of the shares of the heat and of the medians. Tunnelling isn't calculated again for any figure in grains, with one isotope or without four-phonon scattering.", "The grains' walls are taken to scatter every phonon.", "Wavevectors q are in the reciprocal axes of the conventional cell.", "The remaining notes are on the crystal's structure and ground state.", "The gap in r²SCAN is typically 20 to 30% too narrow, by our tests."], "structure": {"cell": {"a": 3.81, "c": 18.689}, "sites": [["Zn", "2a", 0, 0, 0], ["Zn", "2b", "1/3", "2/3", 0.1668], ["Zn", "2b", "1/3", "2/3", 0.8332], ["S", "2a", 0, 0, 0.1251], ["S", "2b", "1/3", "2/3", 0.2916], ["S", "2b", "1/3", "2/3", 0.9581]], "relaxed_in": "r²SCAN", "starting_structure": "a calculated one from the Materials Project"}, "values": {"conductivity_W_per_m_K": 31, "conductivity_by_axis_W_per_m_K": {"a": 32, "b": 32, "c": 28}, "isotopically_pure_conductivity_W_per_m_K": 34, "conductivity_in_100_nm_grains_W_per_m_K": 9.1, "lattice_thermal_diffusivity_mm2_per_s": 16, "isochoric_heat_capacity_MJ_per_m3_K": 1.91, "heat_carriers": {"median_free_path_nm": 330, "median_speed_km_per_s": 2.7, "median_lifetime_ps": 120, "percent_of_heat_capacity_that_carries_half_the_heat": 0.79}, "frequency_below_which_heat_is_carried_cm-1": {"50%": 48, "90%": 99}, "percent_of_heat_by_frequency_cm-1": {"0 to 20": 10, "20 to 40": 28, "40 to 60": 25, "60 to 80": 22, "80 to 100": 6, "100 to 120": 2, "120 to 140": 5, "over 140": 3}, "percent_of_heat_by_branch": {"1": 18, "2": 19, "3": 16, "4": 8, "5": 13, "6": 2, "7 to 36": 24}, "modes_that_carry_the_most_heat": [{"branch": 3, "at": "q = (1/15, 0, 0)", "equivalent_wavevectors": 6, "frequency_cm-1": 37, "speed_km_per_s": 5.4, "lifetime_ps": 330, "percent_of_heat": 9.2}, {"branch": 5, "at": "q = (1/15, 0, 1/3)", "equivalent_wavevectors": 12, "frequency_cm-1": 48, "speed_km_per_s": 5.2, "lifetime_ps": 190, "percent_of_heat": 8.4}, {"branch": 1, "at": "q = (1/15, 0, 1/3)", "equivalent_wavevectors": 12, "frequency_cm-1": 25, "speed_km_per_s": 2.7, "lifetime_ps": 320, "percent_of_heat": 3.8}, {"branch": 2, "at": "q = (1/15, 0, 1/3)", "equivalent_wavevectors": 12, "frequency_cm-1": 29, "speed_km_per_s": 3.3, "lifetime_ps": 190, "percent_of_heat": 3.5}, {"branch": 2, "at": "q = (1/15, 0, 0)", "equivalent_wavevectors": 6, "frequency_cm-1": 19, "speed_km_per_s": 2.7, "lifetime_ps": 490, "percent_of_heat": 3.4}, {"branch": 1, "at": "q = (1/15, 0, 0)", "equivalent_wavevectors": 6, "frequency_cm-1": 19, "speed_km_per_s": 2.7, "lifetime_ps": 460, "percent_of_heat": 3.2}, {"branch": 5, "at": "q = (0, 0, 1/3)", "equivalent_wavevectors": 2, "frequency_cm-1": 36, "speed_km_per_s": 6.0, "lifetime_ps": 220, "percent_of_heat": 2.5}, {"branch": 7, "at": "q = (1/15, 1/15, 1/3)", "equivalent_wavevectors": 12, "frequency_cm-1": 72, "speed_km_per_s": 4.6, "lifetime_ps": 68, "percent_of_heat": 1.9}], "heat_capacity_weighted_anharmonic_linewidth_percent_of_frequency": 1.8, "cubic_forces_at_classical_thermal_displacements_percent_of_harmonic": 21, "four_phonon_percent_of_heat_carrying_phonons_scattering": 18, "tunnelling_percent_of_conductivity": 1}, "measured": ["Measured on ZnS (F-43m): thermal conductivity 27 W/(m K) (m-ZnS grade).", "Measured on ZnS (wurtzite, P63mc): thermal conductivity 27 W/(m K) (in the basal plane).", "Measured on ZnS (cubic, F-43m): thermal conductivity 27 W/(m K) (single crystal, undoped).", "Measured on ZnS (cubic, F-43m): thermal conductivity 26.6 W/(m K) (single crystal, 298 K).", "Measured on ZnS (zincblende, F-43m): thermal conductivity 26.4 W/(m K) (273 K, mineral).", "Measured on ZnS (phase not stated): thermal conductivity 27 W/(m K) (polycrystal, CVD, multispectral grade)."], "ground_state": {"method": "r²SCAN", "program": "dft", "energy_above_hull_meV_per_atom": 0, "magnetic_order": "none"}, "notes_on_the_results": {"notes": ["The conductivity would be 24% higher without four-phonon scattering, and 1% lower in the relaxation-time approximation.", "Our own correction for the longest sound waves, which phono3py's mesh samples poorly, gives 15% of the conductivity.", "A separate calculation of its harmonic spectrum, by frozen waves, found no imaginary mode at its own wavevectors."]}, "run_times": {"this_property": ["Drawing of randomly displaced supercells: 1 s on 4 vCPUs (AMD EPYC).", "r²SCAN single point, 78 runs: from 7 s (60 atoms, 5 k-points) to 29 s (60 atoms, 24 k-points) on 16 vCPUs, summing to 13 min.", "r²SCAN single point, 16 runs (36 atoms): from 15 s to 27 s (both of those: 9 k-points) on 4 vCPUs, summing to 4.9 min.", "r²SCAN DFPT permittivity and Born charges with their ground state (12 atoms, 98 k-points, 98-point k-mesh for the density and further k-points of its own for the field's response): 18 s on 16 vCPUs (AMD EPYC).", "phono3py and FourPhonon, phonon Boltzmann transport with three-phonon scattering and randomly sampled four-phonon processes, after a fit of force constants to given forces (12 atoms, 675 three-phonon q-points): 2.5 min on 16 vCPUs (Intel Xeon).", "Together these used 4.5 vCPU-hours."]}}